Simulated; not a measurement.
{"conductor": "Cu (fcc)", "boundary": "Σ43 (761)[-111] symmetric tilt boundary", "disorientation_deg": 15.2, "series": ["The resistance of grain boundaries in Cu (fcc): symmetric tilt about [-111]", "The resistance of the Σ43 (761)[-111] symmetric tilt boundary in cubic conductors"], "method": "Landauer transmission at zero bias between two semi-infinite perfect crystals, from plane-wave PAW DFT in our DFT code, in r²SCAN, PBEsol and LAK (the meta-GGA of Lebeda, Aschebrock and Kümmel), all on one structure. The junction's potential comes from a slab of 280 atoms, with about 15 Å or more of each crystal, k-points that span 38 Å or more, a Gaussian smearing of 0.1 eV and no search for lower electronic states. The program then solved that slab again with Fermi–Dirac occupations at 300 K, on k-points that it chose for an error of 1% in the resistance (182 inequivalent ones in r²SCAN, where the table of runs counts the first run's). Each crystal's potential comes from a bulk run of its own. The plane waves fade out smoothly around 450 eV in r²SCAN, 360 eV in PBEsol and 570 eV in LAK. The conductance per area, G, is averaged over the electrons' energies at 300 K, with the atoms at rest, and is summed over 1,455 inequivalent k-points in r²SCAN, which the program refined. With G₁ and G₂ the perfect crystals' ballistic conductances, the specific resistance is 1/G − (1/G₁ + 1/G₂)/2, a formula that takes the arriving electrons' directions to be randomised. 1 fΩ m² is 10⁻¹⁵ Ω m².", "structure_found_by": "The clean boundary is flat, ordered and at 0 K. 5,509 trials on interatomic potentials, ranked by the learned potential PET-MAD, proposed its forms. r²SCAN relaxed the best in a periodic bicrystal, whose boundaries are about 12 Å apart, and this is the lowest that ended soundly, or the simplest that ties with it. It was then set between two perfect crystals at r²SCAN's lattice, which were held at the offset of that bicrystal's grains, and r²SCAN relaxed the 24 Å between them again, in a slab with about 7 Å or more of each.", "tests": "On 15 ordered grain boundaries in 11 conductors, 25 Å of each crystal in the slab changed the resistance by at most 0.5%. Relaxing a region about 10 Å thicker around each of those boundaries changed its resistance by at most 2%. As a second code, SIESTA with TBtrans repeated 200 of our smaller ordered boundaries in PBEsol, on the same structures and by the same formula. Of those, 95 had a guest, and 183 were drawn at random. It gave no result on 2 more. Our DFT code's whole resistance differed from SIESTA's by a median 1.3%, and by at most 20%.", "lab_check": "This method missed its lab check. As a share of what measured polycrystals show for each boundary crossed, which is itself uncertain by up to twofold, the median resistance of clean coincidence boundaries was about 90% in Al, 20% in Cu and 20% in Ni. Against less certain measurements it was about 50% in Au and 80% in Mo. Aluminium's coherent twin resisted 9 times as much as in its one measurement, in each of two programs. Earlier studies by this method missed too, as real boundaries in bulk metals resisted more than the calculated ones.", "results": {"r²SCAN": {"specific_resistance_fOhm_m2": 0.0782, "conductance_per_fOhm_m2": 1.07, "perfect_crystal's_ballistic_conductance_per_fOhm_m2": 1.17, "percent_of_channels_reflected": 8.37, "program's_estimate_of_the_k_sum's_error_in_the_conductance_percent": 0.3}, "PBEsol": {"specific_resistance_fOhm_m2": 0.0777, "conductance_per_fOhm_m2": 1.072, "perfect_crystal's_ballistic_conductance_per_fOhm_m2": 1.17, "percent_of_channels_reflected": 8.33, "program's_estimate_of_the_k_sum's_error_in_the_conductance_percent": 0.3}, "LAK": {"specific_resistance_fOhm_m2": 0.0796, "conductance_per_fOhm_m2": 1.067, "perfect_crystal's_ballistic_conductance_per_fOhm_m2": 1.17, "percent_of_channels_reflected": 8.49, "program's_estimate_of_the_k_sum's_error_in_the_conductance_percent": 0.4}}, "range_across_methods_as_percent_of_their_mean": 2.3, "resistivity_that_one_such_boundary_across_a_line_every_10_nm_would_add_uOhm_cm": {"r²SCAN": 0.782, "PBEsol": 0.777, "LAK": 0.796}, "the_boundary": {"about": "In r²SCAN, for the clean boundary in the periodic bicrystal. A bond joins atoms within 3.05 Å. An atom is disturbed if its neighbours lie, as a root mean square, over a tenth of the shortest bond from their places in either grain.", "lattice_constants_A": [3.576, 3.576, 3.576], "energy_J_m2": 0.727, "excess_volume_A3_per_A2": 0.22, "repeat's_area_A2": 59.3, "the_boundary's_plane_is": "a mirror", "disturbed_atoms_per_nm2": 33.7, "net_bonds_missing_per_nm2": 6.7, "shortest_distances_A": {"bicrystal": {"Cu–Cu": 2.26}, "bulk": {"Cu–Cu": 2.53}}}, "its_electrons": {"method": "r²SCAN", "percent_reflected_at_0.15_eV_below_the_Fermi_level_at_it_and_0.15_eV_above": [8.2, 8.3, 8.5], "least_and_most_Bader_charge_e": {"between_the_crystals": {"Cu": [-0.04, 0.05]}, "in_the_lower_crystal": {"Cu": 0.0}}}, "structure": {"repeat_in_the_plane_A": [[6.1932, 0.0, 0.0], [2.0644, 9.5723, 0.0]], "lower_crystal": {"fills_the_heights_below_A": 0.109, "vectors_A": [[-6.1932, 0.0, 0.0], [-2.0644, -9.5723, 0.0], [-2.0644, 1.447, 0.1928]], "atoms_A": [["Cu", 6.193, 8.849, 5.989]]}, "atoms_between_A": [["Cu", 2.069, 3.729, 0.206], ["Cu", 6.194, 5.175, 0.395], ["Cu", 4.126, 6.621, 0.588], ["Cu", 2.061, 8.067, 0.78], ["Cu", 6.191, 9.515, 0.977], ["Cu", 2.068, 1.393, 1.173], ["Cu", 6.203, 2.841, 1.362], ["Cu", 4.135, 4.286, 1.559], ["Cu", 2.062, 5.729, 1.748], ["Cu", 6.183, 7.175, 1.937], ["Cu", 4.119, 8.623, 2.131], ["Cu", 6.193, 0.501, 2.321], ["Cu", 4.142, 1.952, 2.513], ["Cu", 2.083, 3.398, 2.722], ["Cu", 6.199, 4.842, 2.905], ["Cu", 4.118, 6.282, 3.097], ["Cu", 2.046, 7.726, 3.284], ["Cu", 6.181, 9.177, 3.474], ["Cu", 2.073, 1.062, 3.676], ["Cu", 6.223, 2.515, 3.865], ["Cu", 4.152, 3.954, 4.082], ["Cu", 2.064, 5.39, 4.265], ["Cu", 6.168, 6.832, 4.444], ["Cu", 4.099, 8.28, 4.632], ["Cu", 6.185, 0.164, 4.811], ["Cu", 4.154, 1.626, 5.004], ["Cu", 2.114, 3.074, 5.259], ["Cu", 6.214, 4.513, 5.432], ["Cu", 4.111, 5.937, 5.621], ["Cu", 2.022, 7.375, 5.791], ["Cu", 6.155, 8.832, 5.959], ["Cu", 2.065, 0.736, 6.16], ["Cu", 6.248, 2.202, 6.348], ["Cu", 4.185, 3.633, 6.638], ["Cu", 2.075, 5.05, 6.811], ["Cu", 6.152, 6.485, 6.967], ["Cu", 4.066, 7.927, 7.128], ["Cu", 2.026, 9.393, 7.271], ["Cu", 4.144, 1.302, 7.449], ["Cu", 2.164, 2.773, 7.855], ["Cu", 6.244, 4.209, 8.006], ["Cu", 4.108, 5.599, 8.185], ["Cu", 1.998, 7.026, 8.315], ["Cu", 6.116, 8.486, 8.429], ["Cu", 2.014, 0.402, 8.588], ["Cu", 6.231, 1.89, 8.748], ["Cu", 4.24, 3.35, 9.291], ["Cu", 2.089, 4.745, 9.431], ["Cu", 6.139, 6.184, 9.539], ["Cu", 4.038, 7.608, 9.636], ["Cu", 1.972, 9.071, 9.709], ["Cu", 4.05, 0.979, 9.82], ["Cu", 2.236, 2.555, 10.639], ["Cu", 6.28, 3.985, 10.696], ["Cu", 4.099, 5.349, 10.824], ["Cu", 1.98, 6.781, 10.883], ["Cu", 6.084, 8.249, 10.923], ["Cu", 1.937, 0.135, 10.976], ["Cu", 6.092, 1.618, 11.037], ["Cu", 1.936, 8.941, 12.171], ["Cu", 4.317, 3.251, 12.171], ["Cu", 2.081, 4.576, 12.171], ["Cu", 4.029, 7.473, 12.171], ["Cu", 6.132, 6.023, 12.171], ["Cu", 3.947, 0.877, 12.171], ["Cu", 6.092, 1.618, 13.304], ["Cu", 1.937, 0.135, 13.365], ["Cu", 6.084, 8.249, 13.418], ["Cu", 1.98, 6.781, 13.458], ["Cu", 4.099, 5.349, 13.517], ["Cu", 6.28, 3.985, 13.645], ["Cu", 2.236, 2.555, 13.702], ["Cu", 4.05, 0.979, 14.521], ["Cu", 1.972, 9.071, 14.632], ["Cu", 4.038, 7.608, 14.705], ["Cu", 6.139, 6.184, 14.802], ["Cu", 2.089, 4.745, 14.91], ["Cu", 4.24, 3.35, 15.05], ["Cu", 6.231, 1.89, 15.593], ["Cu", 2.014, 0.402, 15.753], ["Cu", 6.116, 8.486, 15.912], ["Cu", 1.998, 7.026, 16.026], ["Cu", 4.108, 5.599, 16.156], ["Cu", 6.244, 4.209, 16.335], ["Cu", 2.164, 2.773, 16.486], ["Cu", 4.144, 1.302, 16.892], ["Cu", 2.026, 9.393, 17.07], ["Cu", 4.066, 7.927, 17.213], ["Cu", 6.152, 6.485, 17.374], ["Cu", 2.075, 5.05, 17.53], ["Cu", 4.185, 3.633, 17.703], ["Cu", 6.248, 2.202, 17.993], ["Cu", 2.065, 0.736, 18.182], ["Cu", 6.155, 8.832, 18.382], ["Cu", 2.022, 7.375, 18.55], ["Cu", 4.111, 5.937, 18.72], ["Cu", 6.214, 4.513, 18.909], ["Cu", 2.114, 3.074, 19.082], ["Cu", 4.154, 1.626, 19.337], ["Cu", 6.185, 0.164, 19.53], ["Cu", 4.099, 8.28, 19.709], ["Cu", 6.168, 6.832, 19.897], ["Cu", 2.064, 5.39, 20.076], ["Cu", 4.152, 3.954, 20.259], ["Cu", 6.223, 2.515, 20.476], ["Cu", 2.073, 1.062, 20.665], ["Cu", 6.181, 9.177, 20.867], ["Cu", 2.046, 7.726, 21.057], ["Cu", 4.118, 6.282, 21.244], ["Cu", 6.199, 4.842, 21.436], ["Cu", 2.083, 3.398, 21.619], ["Cu", 4.142, 1.952, 21.828], ["Cu", 6.193, 0.501, 22.02], ["Cu", 4.119, 8.623, 22.21], ["Cu", 6.183, 7.175, 22.404], ["Cu", 2.062, 5.729, 22.593], ["Cu", 4.135, 4.286, 22.782], ["Cu", 6.203, 2.841, 22.979], ["Cu", 2.068, 1.393, 23.168], ["Cu", 6.191, 9.515, 23.364], ["Cu", 2.061, 8.067, 23.561], ["Cu", 4.126, 6.621, 23.753], ["Cu", 6.194, 5.175, 23.946], ["Cu", 2.069, 3.729, 24.135]], "upper_crystal": {"fills_the_heights_above_A": 24.232, "vectors_A": [[6.1932, 0.0, 0.0], [2.0644, 9.5723, 0.0], [2.0644, -1.447, 0.1928]], "atoms_A": [["Cu", 2.064, 0.723, 18.159]]}}, "run_times": ["r²SCAN relaxation between two leads, in our DFT code (196 atoms): 20 s on one H200.", "r²SCAN transmission in our DFT code (280 atoms): 3,969 s on one H200.", "PBEsol transmission in our DFT code (280 atoms): 2,219 s on one H200.", "LAK transmission in our DFT code (280 atoms): 4,603 s on one H200."]}